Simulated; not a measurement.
{"guest": "Ag", "face": "Ta(110)", "about": "Ag in place of Ta, from the face inwards. That bears on whether it gathers at the face of a growing film of Ta, or is buried in it.", "method": "Plane-wave PAW DFT in VASP 6.6.1, with its usual datasets at 450 eV. rev-vdW-DF2 made the structures, from the proposals of the learned potential PET-MAD. RPBE, BEEF-vdW and r²SCAN+rVV10 are single points on those, with all lengths scaled to each one's own lattice. The face is an ideal one, in a small cell with no other defect, and energies are electronic unless they say otherwise. The slab is Ta48, 11.6 Å thick with its lowest 16 atoms held, in a cell of 0.62 nm² by 25.2 Å. Its k-mesh is 3×3 for structures and 4×4 shifted for energies, which are extrapolated from a Gaussian smearing of 0.2 eV, and have a dipole correction. The slab's runs have no spin, and each state was tested for a magnet from one start in rev-vdW-DF2. Against rev-vdW-DF2's, lengths are +1.2% in RPBE, +0.7% in BEEF-vdW, +0.1% in r²SCAN+rVV10. The guest is counted from solid Ag, and the atom that it replaces from solid Ta.", "search": "One Ta atom was replaced in each of 3 of its planes. At each site, PET-MAD relaxed 32 starts up to 1.5 Å off the site, and DFT the lowest one or two that stayed within 2.4 Å of it and left the other atoms on theirs. Any structure in which whole planes of the film had slid was set aside, even if lower, since these values are for the unfaulted film. The guest may be lower between the atoms, on top of the face, or where a neighbour has filled the site, none of which is sought here, and nor is any barrier.", "known_errors": ["Our check against measurements, mostly quoted ones, had only lone atoms in pure metals, with no halogen and only two on a lattice site. It added the interstitials' zero-point energies. For the deepest H's energy against the enthalpy of solution in the bulk, in 14 cases (H), rev-vdW-DF2 was off by a mean 0.11 eV (24% of their mean size), and by 21% in the changes between them, which met our mark. The first figure is 42% in RPBE, 52% in BEEF-vdW and 23% in r²SCAN+rVV10. For the face's state against the deepest, beside the enthalpy of segregation, in 15 cases (C, S, Si and H), rev-vdW-DF2 was off by a mean 0.29 eV (23% of their mean size), and by 56% in the changes between them, which missed our mark. The first figure is 25% in RPBE, 25% in BEEF-vdW and 30% in r²SCAN+rVV10. Those on a lattice site were off by 0.70 eV (50%) and 0.75 eV (79%), against measurements that we had marked beforehand as weak.", "In random samples, the differences between a case's states and tops moved by a mean 0.01 eV (1% of their mean size) and at most 0.10 eV, in 174 cases, with two more k-points each way in rev-vdW-DF2. Lone atoms' formation energies then moved by a mean 0.01 eV (1% of their mean size) and at most 0.14 eV, in 171 cases. The Bader charges' grid wasn't tested.", "Our DFT code, a second code with its own datasets, differed on the energies between states and tops by a mean 0.02 eV (1% of their mean size) and at most 0.14 eV, in 122 cases, and in r²SCAN+rVV10 by a mean 0.02 eV (1% of their mean size) and at most 0.15 eV, in 122 cases. It didn't repeat the formation energies.", "On lattice sites, a larger slab moved those differences in rev-vdW-DF2 by a mean 0.11 eV (13% of their mean size) and at most 0.53 eV, in 18 cases, and the formation energies by a mean 0.09 eV (5% of their mean size) and at most 0.59 eV, in 20 cases.", "Between the atoms, a larger slab moved those differences in rev-vdW-DF2 by a mean 0.08 eV (4% of their mean size) and at most 0.37 eV, in 9 cases, and the formation energies by a mean 0.05 eV (4% of their mean size) and at most 0.20 eV, in 9 cases.", "With three times the starts, on the same potential, 1 of 119 states and 1 of 15 tops were new or over 0.05 eV lower."], "sites": [{"site_under_the_outermost_atoms_Å": 0.0, "the_guest_lies": "in the site", "formation_energy_eV": {"rev-vdW-DF2": -0.05, "RPBE": -0.03, "BEEF-vdW": 0.03, "r²SCAN+rVV10": 0.03, "range": "0.08 eV, of values near zero", "signs": "too near zero to tell"}, "energy_over_that_at_4.6_Å_eV": {"rev-vdW-DF2": -0.7, "RPBE": -0.81, "BEEF-vdW": -0.88, "r²SCAN+rVV10": -0.71, "range": "0.18 eV, 23% of their mean size", "signs": "agree"}, "in_rev-vdW-DF2": {"move_off_the_site_Å": 0.07, "height_over_the_clean_face's_outermost_atoms_Å": 0.07, "nearest_neighbours_Å": {"Ta": [2.85, 2.85, 2.95, 2.95, 2.95, 2.95, 3.28, 3.28, 3.3, 3.3]}, "bader_charge_e": -0.77, "largest_move_of_a_film_atom_Å": 0.09, "it_and_its_neighbours_Å": "Ag 0.00 0.00 0.07; Ta 1.37 -0.97 -2.24; Ta -1.37 0.97 -2.24; Ta 2.78 0.98 -0.03; Ta 0.00 -2.95 -0.03; Ta 0.00 2.95 -0.03; Ta -2.78 -0.98 -0.03; Ta 2.68 -1.90 -0.01; Ta -2.68 1.90 -0.01; Ta 1.37 1.93 -2.23; Ta -1.37 -1.93 -2.23"}}, {"site_under_the_outermost_atoms_Å": 2.2, "the_guest_lies": "in the site", "formation_energy_eV": {"rev-vdW-DF2": 1.2, "RPBE": 1.32, "BEEF-vdW": 1.44, "r²SCAN+rVV10": 1.33, "range": "0.24 eV, 18% of their mean size", "signs": "agree"}, "energy_over_that_at_4.6_Å_eV": {"rev-vdW-DF2": 0.54, "RPBE": 0.54, "BEEF-vdW": 0.54, "r²SCAN+rVV10": 0.58, "range": "0.04 eV, 7% of their mean size", "signs": "agree"}, "in_rev-vdW-DF2": {"move_off_the_site_Å": 0.08, "height_over_the_clean_face's_outermost_atoms_Å": -2.32, "nearest_neighbours_Å": {"Ta": [2.86, 2.86, 2.87, 2.87, 2.88, 2.88, 2.88, 2.88, 3.26, 3.26, 3.3, 3.3, 3.32, 3.32]}, "bader_charge_e": -0.87, "largest_move_of_a_film_atom_Å": 0.07, "it_and_its_neighbours_Å": "Ag 0.00 0.00 -2.32; Ta -1.37 0.97 -4.64; Ta 1.37 -0.97 -4.64; Ta -1.36 0.96 0.01; Ta 1.36 -0.96 0.02; Ta 2.71 0.95 -2.23; Ta 0.01 -2.88 -2.23; Ta -0.01 2.88 -2.23; Ta -2.71 -0.95 -2.23; Ta -1.35 -1.91 -4.59; Ta 1.35 1.91 -4.59; Ta 2.69 -1.91 -2.26; Ta -2.70 1.91 -2.26; Ta 1.36 1.92 0.02; Ta -1.36 -1.92 0.02"}}, {"site_under_the_outermost_atoms_Å": 4.6, "the_guest_lies": "in the site", "formation_energy_eV": {"rev-vdW-DF2": 0.66, "RPBE": 0.77, "BEEF-vdW": 0.91, "r²SCAN+rVV10": 0.75, "range": "0.25 eV, 32% of their mean size", "signs": "agree"}, "in_rev-vdW-DF2": {"move_off_the_site_Å": 0.0, "height_over_the_clean_face's_outermost_atoms_Å": -4.58, "nearest_neighbours_Å": {"Ta": [2.91, 2.91, 2.91, 2.91, 2.91, 2.91, 2.91, 2.91, 3.29, 3.29, 3.3, 3.3, 3.32, 3.32]}, "bader_charge_e": -0.94, "largest_move_of_a_film_atom_Å": 0.05, "it_and_its_neighbours_Å": "Ag 0.00 0.00 -4.58; Ta -1.36 0.96 -2.20; Ta 1.36 -0.97 -2.20; Ta 2.74 0.96 -4.59; Ta -0.01 2.91 -4.59; Ta -2.74 -0.96 -4.58; Ta 0.01 -2.91 -4.58; Ta -1.36 0.97 -6.96; Ta 1.36 -0.96 -6.96; Ta 1.35 1.91 -2.26; Ta -1.35 -1.91 -2.26; Ta -2.69 1.90 -4.58; Ta 2.69 -1.91 -4.58; Ta -1.35 -1.91 -6.93; Ta 1.35 1.91 -6.93"}}], "run_times": ["rev-vdW-DF2 single points on a crystal at several volumes in VASP, 2 runs (1 atoms): 347 to 398 s each on 16 vCPUs (AMD EPYC).", "RPBE single points on a crystal at several volumes in VASP, 2 runs (1 atoms): 25 to 27 s each on 16 vCPUs (AMD EPYC).", "BEEF-vdW single points on a crystal at several volumes in VASP, 2 runs (1 atoms): 386 to 414 s each on 16 vCPUs (AMD EPYC).", "r²SCAN+rVV10 single points on a crystal at several volumes in VASP, 2 runs (1 atoms): 97 to 118 s each on 16 vCPUs (AMD EPYC).", "a search with the learned potential PET-MAD, 4 runs (48 atoms): 24 to 50 s each on 16 vCPUs (AMD EPYC, Intel Xeon).", "rev-vdW-DF2 relaxation of a slab in VASP, with the learned potential PET-MAD choosing the steps, 5 runs (48 atoms): 712 to 1,277 s each on 16 vCPUs (AMD EPYC, Intel Xeon).", "rev-vdW-DF2 single point on a slab in VASP, with Bader's charges by critic2, 4 runs (48 atoms): 344 to 544 s each on 16 vCPUs (AMD EPYC).", "RPBE, BEEF-vdW and r²SCAN+rVV10 single points on a slab in VASP, 4 runs (48 atoms): 1,838 to 2,217 s each on 16 vCPUs (AMD EPYC, Intel Xeon).", "rev-vdW-DF2 test for spin in VASP, 4 runs (48 atoms): 1,242 to 7,629 s each on 16 vCPUs (AMD EPYC)."]}